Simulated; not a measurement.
{"series": "The step along [1-11] on Mo(110)", "what_changes": "the terraces' width", "about": "These values are gathered from the members' own records, and the series may have further members that aren't given here. A pair of members is compared in the methods that have both. The methods disagree on it if two put it in opposite orders, each by more than any stated margin, and it's otherwise too close to tell if one is within that margin. Signs are counted likewise. A percentage is null where the mean size is within the margin. Agreement between methods doesn't show that they're right.", "quantities": [{"quantity": "the step's energy, in meV/Å", "methods_and_checks": ["Single points in VASP on PBEsol's structures, each stretched to the method's own bulk lattice, at 0 K and with no reconstruction. The slabs are about 18 Å thick, with 0.3 eV of smearing. The method missed our check against 13 measured step energies: r²SCAN+rVV10 was within 20% on Cu, Ag, Pt and Pb, but far off on TiN(111) and Nb(110). Its dipoles were 28% and 76% under two measured ones."], "members": [{"member": "6.4 Å, on (3 2 -1)", "r²SCAN+rVV10": 175.6, "PBEsol": 167.3, "RPBE": 139.7, "LDA": 170.0}, {"member": "8.9 Å, on (4 3 -1)", "r²SCAN+rVV10": 174.5, "PBEsol": 166.2, "RPBE": 140.1, "LDA": 168.3}, {"member": "11.5 Å, on (5 4 -1)", "r²SCAN+rVV10": 178.1, "PBEsol": 168.5, "RPBE": 141.7, "LDA": 170.3}, {"member": "14.0 Å, on (6 5 -1)", "r²SCAN+rVV10": 178.8, "PBEsol": 167.9, "RPBE": 142.0, "LDA": 167.9}], "agreement": {"margin": 3.0, "all methods": {"on_each_member's_sign": {"agree": 4, "disagree": 0}, "on_each_pair's_order": {"agree": 0, "disagree": 0, "too_close_to_tell": 6}}, "PBEsol against r²SCAN+rVV10": {"on_each_member's_sign": {"agree": 4, "disagree": 0}, "on_each_pair's_order": {"agree": 0, "disagree": 0, "too_close_to_tell": 6}, "mean_difference": -9.27, "mean_absolute_difference_as_percent_of_the_mean_size": 5.2, "mean_absolute_difference_in_changes_between_members_as_percent_of_their_mean_size": null}, "RPBE against r²SCAN+rVV10": {"on_each_member's_sign": {"agree": 4, "disagree": 0}, "on_each_pair's_order": {"agree": 0, "disagree": 0, "too_close_to_tell": 6}, "mean_difference": -35.9, "mean_absolute_difference_as_percent_of_the_mean_size": 20.3, "mean_absolute_difference_in_changes_between_members_as_percent_of_their_mean_size": null}, "LDA against r²SCAN+rVV10": {"on_each_member's_sign": {"agree": 4, "disagree": 0}, "on_each_pair's_order": {"agree": 0, "disagree": 0, "too_close_to_tell": 6}, "mean_difference": -7.62, "mean_absolute_difference_as_percent_of_the_mean_size": 4.3, "mean_absolute_difference_in_changes_between_members_as_percent_of_their_mean_size": null}}}, {"quantity": "the step's dipole, in debye for each period", "methods_and_checks": ["Single points in VASP on PBEsol's structures, each stretched to the method's own bulk lattice, at 0 K and with no reconstruction. The slabs are about 18 Å thick, with 0.3 eV of smearing. The method missed our check against 13 measured step energies: r²SCAN+rVV10 was within 20% on Cu, Ag, Pt and Pb, but far off on TiN(111) and Nb(110). Its dipoles were 28% and 76% under two measured ones."], "members": [{"member": "6.4 Å, on (3 2 -1)", "r²SCAN+rVV10": 0.194, "PBEsol": 0.18, "RPBE": 0.177, "LDA": 0.172}, {"member": "8.9 Å, on (4 3 -1)", "r²SCAN+rVV10": 0.173, "PBEsol": 0.161, "RPBE": 0.156, "LDA": 0.154}, {"member": "11.5 Å, on (5 4 -1)", "r²SCAN+rVV10": 0.169, "PBEsol": 0.156, "RPBE": 0.15, "LDA": 0.151}, {"member": "14.0 Å, on (6 5 -1)", "r²SCAN+rVV10": 0.17, "PBEsol": 0.159, "RPBE": 0.152, "LDA": 0.152}], "agreement": {"margin": 0.02, "all methods": {"on_each_member's_sign": {"agree": 4, "disagree": 0}, "on_each_pair's_order": {"agree": 1, "disagree": 0, "too_close_to_tell": 5}}, "PBEsol against r²SCAN+rVV10": {"on_each_member's_sign": {"agree": 4, "disagree": 0}, "on_each_pair's_order": {"agree": 2, "disagree": 0, "too_close_to_tell": 4}, "mean_difference": -0.0125, "mean_absolute_difference_as_percent_of_the_mean_size": 7.1, "mean_absolute_difference_in_changes_between_members_as_percent_of_their_mean_size": null}, "RPBE against r²SCAN+rVV10": {"on_each_member's_sign": {"agree": 4, "disagree": 0}, "on_each_pair's_order": {"agree": 3, "disagree": 0, "too_close_to_tell": 3}, "mean_difference": -0.0178, "mean_absolute_difference_as_percent_of_the_mean_size": 10.1, "mean_absolute_difference_in_changes_between_members_as_percent_of_their_mean_size": null}, "LDA against r²SCAN+rVV10": {"on_each_member's_sign": {"agree": 4, "disagree": 0}, "on_each_pair's_order": {"agree": 1, "disagree": 0, "too_close_to_tell": 5}, "mean_difference": -0.0193, "mean_absolute_difference_as_percent_of_the_mean_size": 10.9, "mean_absolute_difference_in_changes_between_members_as_percent_of_their_mean_size": null}}}]}